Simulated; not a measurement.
{"formula": "KCuCrF6", "space_group": "Pnma", "property": "Bader charges", "method": {"name": "r²SCAN+U (U = 3 eV on Cu and 1 eV on Cr), with Bader's analysis of the density", "program": "our DFT code", "known_error": "In our tests on over 100 crystals, our DFT code's and VASP's mean charges of an element differed by 0.01 e in the median, and by about 0.3 e at most, in perchlorates, where our DFT code's match a calculation with all the electrons."}, "notes": ["A Bader charge is not an oxidation state: in a salt it's usually smaller, and in an alloy it also counts how the atoms share the space.", "Our own script averages the atoms' charges, and gives any maximum of the density on a bond between two like atoms of a non-metal or metalloid to those atoms.", "The remaining notes are on the crystal's structure and ground state.", "A measured crystal that otherwise matches it is reported with a distortion to a lower symmetry, which the calculated one lacks.", "In our tests on five chlorides and bromides, the gap in r²SCAN with a U was up to 1.5 eV too narrow. We have tested no fluoride, whose gap may be several eV too narrow.", "r²SCAN+U can choose the wrong magnetic order, or give one to a crystal that really has none."], "structure": {"cell": {"a": 6.718, "b": 7.279, "c": 9.881}, "sites": [["K", "4c", 0.0009, 0.25, 0.3866], ["Cu", "4c", 0.1767, 0.25, 0.7364], ["Cr", "4a", 0, 0, 0], ["F", "4c", 0.0866, 0.25, 0.0211], ["F", "4c", 0.417, 0.25, 0.833], ["F", "8d", 0.1127, 0.5044, 0.8234], ["F", "8d", 0.2484, 0.067, 0.5721]], "relaxed_in": "r²SCAN+U (U = 3 eV on Cu and 1 eV on Cr)", "starting_structure": "a measured one from the Crystallography Open Database"}, "values": {"mean_charges_e": {"K": 0.92, "Cu": 1.46, "Cr": 2.06, "F": -0.74}, "mean_basin_volumes_Å3": {"K": 20.6, "Cu": 8.9, "Cr": 7.4, "F": 13.9}}, "ground_state": {"method": "r²SCAN+U", "program": "our DFT code", "energy_above_hull_meV_per_atom": 0, "magnetic_order": "antiferromagnetic"}, "notes_on_the_results": {"notes": ["The remaining notes are on the crystal's structure and ground state.", "The crystal's relaxation began in space group P2_1/c with 36 atoms in the primitive cell, and ended within 0.03 Å of the higher symmetry of space group Pnma."]}, "run_times": {"this_property": ["Our DFT code, r²SCAN+U single point with Bader charges (72 atoms, 48 k-points, spin-polarised): 7.8 min on 16 vCPUs (AMD EPYC)."]}}